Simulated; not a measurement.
{"formula": "InAlIrO6", "space_group": "P-31c", "property": "band gap", "method": {"name": "HSE06, without phonons or spin–orbit coupling", "program": "dft", "known_error": "In our one test on a magnet of a 4d or 5d metal HSE06's gap was about 2 eV wider than the measured one, and in 44 magnetic insulators of 3d metals it missed by 0.7 eV on average."}, "notes": ["Whether the gap is direct is judged in the zone of the magnetic cell, which is twice as large as the crystal's primitive cell and folds its bands.", "Spin–orbit coupling, which is left out, may change this gap.", "The remaining notes are on the crystal's structure and ground state.", "The magnetic orders were compared without spin–orbit coupling, which is strong on Ir, and can change which is lowest.", "r²SCAN can choose the wrong magnetic order, or give one to a crystal that really has none."], "caution": "Some of these results are doubtful; see the notes after them.", "values": {"band_gap_eV": 1.74, "gap_type": "indirect", "least_direct_gap_eV": 1.8, "band_gap_with_spin_orbit_eV": null}, "structure": {"cell": {"a": 4.991, "c": 9.112}, "sites": [["In", "2b", 0, 0, 0], ["Al", "2c", "1/3", "2/3", 0.25], ["Ir", "2d", "2/3", "1/3", 0.25], ["O", "12i", 0.0054, 0.3606, 0.1373]], "relaxed_in": "r²SCAN", "starting_structure": "a calculated one from the Alexandria database"}, "ground_state": {"method": "r²SCAN", "program": "dft", "energy_above_hull_meV_per_atom": 42, "band_gap_eV": 0.59, "band_gap_with_spin_orbit_eV": 0.52, "magnetic_order": "antiferromagnetic", "kind_of_order_is_decided_in_this_method": false}, "notes_on_the_results": {"notes": ["HSE06 can hold up moments and open a false gap in a compound of a 4d or 5d metal that is really a metal, as many ruthenates and molybdates are.", "HSE06 with spin–orbit coupling isn't set up here for magnets. The change that the coupling makes in r²SCAN would leave a gap of 1.66 eV, but what it does to this partly filled shell there needn't hold in HSE06.", "The remaining notes are on the crystal's structure and ground state.", "The magnetic order is undecided, since the states that were compared may fill their orbitals differently."]}, "run_times": {"this_property": ["HSE06 single point with band energies (36 atoms, 20 k-points, bands at 8 k-points, spin-polarised): 2.0 min on 16 vCPUs (AMD EPYC)."]}}